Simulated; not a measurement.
{"formula": "Na3Mg2NpSe6", "space_group": "C2/m", "property": "orbital make-up of the electronic states", "method": {"name": "r²SCAN, with Löwdin's projections of the states", "program": "our DFT code", "known_error": "In our tests on 61 crystals, our DFT code and VASP agreed within 0.05 eV on a centre and 1 point on a share nine times in ten, but another choice of orbitals often changes a share by 10 to 60% of itself, and typically moves a centre by 0.1 eV, or by 0.3 for an early metal's d and 0.7 for a metal's p."}, "notes": ["Our DFT code projects the states on free atoms' orbitals, made orthogonal by Löwdin's method, and our own script averages over energy, so counts and shares are approximate.", "A shell's centre is the mean energy of the middle 80% of its filled states, over all its element's atoms, and its marks are the means around their 10% and 90% points. Its count includes its share of the bonds, so a formally empty shell has one too.", "Energies are from the valence-band top, and states are counted down to −12 eV, or −17 for Np 6d and Se 4p. A shell may have gaps between its marks, so its centre is a mean and needn't be a level. Weight in a distant band can pull a mark far out, and the centre too.", "In reality the 5f states of Np are much changed by spin–orbit coupling and by correlation, which are left out, so their figures are only a rough guide.", "The shares of the highest filled and the lowest empty state are means over any states that are degenerate with them. Those within 0.3 eV can differ, since a flatter band nearby can outweigh that state.", "The rest of the states lies in shells that aren't named, such as most elements' outer s, or in no orbital, as between the atoms. Most metals' empty p shells aren't projected on, so their neighbours' counts and shares take in part of that weight.", "The d shell of Np is wide enough to take in part of the neighbours' states, so its weight in the filled states can be too high.", "These states are calculated without spin–orbit coupling, which would split Se 4p.", "The remaining notes are on the crystal's structure and ground state.", "A partly filled 5f shell has several states in r²SCAN, and a calculation can end in one that is up to 0.1 eV per atom above the lowest, with another gap and another ranking of the magnetic orders.", "The ground state's moments on neptunium are the spins alone, without the orbital moments that spin–orbit coupling brings. The real moments on neptunium, and their order, may be quite different, or they may vanish.", "r²SCAN puts the filled 5f levels of neptunium too high and the empty ones too low, so the real gap may be much wider than r²SCAN's.", "r²SCAN can choose the wrong magnetic order, or give one to a crystal that really has none."], "values": {"filled_shells": {"Np 6d": {"electrons_per_atom": 2.5, "centre_eV": null, "lower_mark_eV": null, "upper_mark_eV": -1.2}, "Np 5f": {"electrons_per_atom": 3.9, "centre_eV": -0.82, "lower_mark_eV": -1.7, "upper_mark_eV": -0.1}, "Se 4p": {"electrons_per_atom": 4.9, "centre_eV": -1.59, "lower_mark_eV": -3.1, "upper_mark_eV": -0.4}}, "shares_within_0.3_eV_of_the_valence_band_top_percent": {"Se 4p": 58, "Np 5f": 39, "the rest": 2}, "shares_within_0.3_eV_of_the_conduction_band_bottom_percent": {"Np 5f": 51, "Se 4p": 45, "the rest": 4}, "shares_of_the_highest_filled_state_percent": {"Np 5f": 57, "Se 4p": 40, "the rest": 2}, "shares_of_the_lowest_empty_state_percent": {"Np 5f": 57, "Se 4p": 33, "the rest": 10}}, "structure": {"cell": {"a": 6.878, "b": 11.912, "c": 7.313, "beta": 108.26}, "sites": [["Na", "2a", 0, 0, 0], ["Na", "4g", 0, 0.3335, 0], ["Mg", "4h", 0, 0.1667, 0.5], ["Np", "2d", 0, 0.5, 0.5], ["Se", "4i", 0.2415, 0, 0.7228], ["Se", "8j", 0.2409, 0.3335, 0.7237]], "relaxed_in": "r²SCAN", "starting_structure": "a calculated one from the Alexandria database"}, "ground_state": {"method": "r²SCAN", "program": "our DFT code", "energy_above_hull_meV_per_atom": 32, "magnetic_order": "antiferromagnetic"}, "notes_on_the_results": {"notes": ["Part of Np 6d lies far down, among the s bands, which pull its lower mark down to −11.8 eV, and can pull its centre too, which comes out at −3.82 eV, so neither is given as a value."]}, "run_times": {"this_property": ["Our DFT code, r²SCAN single point with density of states (24 atoms, 75 k-points, 360-point k-mesh for the density of states, spin-polarised): 4.8 min on 16 vCPUs (AMD EPYC)."]}}